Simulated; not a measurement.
{"formula": "Rb3Ba2PaS6", "space_group": "C2/m", "property": "electric field gradients and quadrupole couplings", "method": {"name": "r²SCAN+rVV10", "program": "dft", "known_error": "In our tests on 74 crystals, 83 quadrupole couplings of various elements lay typically 10% from the measured ones, and within 25% four times in five, though small ones can be far off."}, "notes": ["The gradients are for atoms at rest. Vzz is the tensor's principal value of largest size. A coupling is the size of eQVzz/h, for the isotope's tabulated quadrupole moment Q (Stone, IAEA, INDC(NDS)-0833, 2021). A site's number counts its element's sites in the structure's order. The gradients are calculated with harder PAW data than usual, which can change the gradients at elements other than Pa by about a tenth.", "Spin–orbit coupling is left out, which can move the gradients at and beside Pa. In our tests it moved some heavy elements' by next to nothing, and Bi's in Bi₂Se₃ by over half.", "The remaining notes are on the crystal's structure and ground state.", "Few compounds of Pa have been made, so a missing competing phase is likelier than usual.", "The gap in r²SCAN+rVV10 is typically 20 to 30% too narrow, by our tests.", "With spin–orbit coupling a gap in r²SCAN+rVV10 is usually too narrow, so it needn't be nearer the real one than the gap without."], "structure": {"cell": {"a": 7.67, "b": 13.24, "c": 7.943, "beta": 108.9}, "sites": [["Rb", "2a", 0, 0, 0], ["Rb", "4g", 0, 0.3277, 0], ["Ba", "4h", 0, 0.166, 0.5], ["Pa", "2d", 0, 0.5, 0.5], ["S", "4i", 0.2816, 0, 0.7033], ["S", "8j", 0.2123, 0.3554, 0.703]], "relaxed_in": "r²SCAN+rVV10", "starting_structure": "a calculated one from the Alexandria database"}, "values": {"sites": {"Rb1": {"Vzz_1e21_V_per_m2": -7.0, "asymmetry": 0.54, "isotope": "87Rb", "quadrupole_coupling_size_MHz": 22.6, "highest_NQR_line_MHz": 11.8}, "Rb2": {"Vzz_1e21_V_per_m2": -4.43, "asymmetry": 0.21, "isotope": "87Rb", "quadrupole_coupling_size_MHz": 14.3, "highest_NQR_line_MHz": 7.21}, "Ba": {"Vzz_1e21_V_per_m2": 8.15, "asymmetry": 0.04, "isotope": "137Ba", "quadrupole_coupling_size_MHz": 46.5, "highest_NQR_line_MHz": 23.3}, "Pa": {"Vzz_1e21_V_per_m2": 3.56, "asymmetry": 0.37, "Vzz_axis": "at 63° to its shortest bond (to S)"}, "S1": {"Vzz_1e21_V_per_m2": 0.83, "asymmetry": 0.56, "isotope": "33S", "quadrupole_coupling_size_MHz": 1.39, "highest_NQR_line_MHz": 0.729}, "S2": {"Vzz_1e21_V_per_m2": 0.99, "asymmetry": 0.41, "isotope": "33S", "quadrupole_coupling_size_MHz": 1.67, "highest_NQR_line_MHz": 0.857}}}, "ground_state": {"method": "r²SCAN+rVV10", "program": "dft", "energy_above_hull_meV_per_atom": 0, "magnetic_order": "none"}, "run_times": {"this_property": ["r²SCAN+rVV10 single point with electric field gradients (12 atoms, 96 k-points, 800 eV cutoff): 21 s on 16 vCPUs (AMD EPYC)."]}}